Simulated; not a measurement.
{"title": "Ligand's swap with surface hydrogen, on Si(100)-(2×1), with one H on each dimer atom: Si₂Cl₆ swaps Cl for the hydrogen of Si–H", "sort": "ligand's swap with surface hydrogen", "process": "Steps of this sort occur in area-selective deposition. These molecules and this surface are one of many combinations that were calculated for comparison, and need not be a working process.", "equation": "Si–H* + Si₂Cl₆ → Si–Cl* + SiH(SiCl₃)Cl₂", "notation": "A star marks what is bound to the surface. SiCl₃ is trichlorosilyl.", "surface": "Si(100)-(2×1), with one H on each dimer atom", "molecules": ["Si₂Cl₆, hexachlorodisilane (HCDS)"], "series": [{"series": "on several surfaces: Si₂Cl₆ swaps Cl for the hydrogen of X–H", "what_changes": "the surface", "here": "Si(100)-(2×1), with one H on each dimer atom"}, {"series": "on Si(100)-(2×1), with one H on each dimer atom: a precursor of Si swaps Cl for the hydrogen of Si–H", "what_changes": "the rest of the precursor", "here": "Si₂Cl₆"}], "method": {"slab": "The slab was cut from the bulk crystal, with 7 atomic layers and an H-capped back. The lowest 2 layers and their H are held. The cell has r²SCAN+rVV10's own lattice constants. This is the flat monohydride, whereas a wafer that was last cleaned in HF is rougher and richer in H. For this record DFT relaxed all but the 32 held atoms of the slab's 80 (Si₅₆H₂₄), in a periodic cell of 10.87 by 10.87 Å at 90° (1.18 nm²) that is 30 Å high. Any DFT that went into making the slab beforehand, as for its lattice constants, was done in our DFT code, another plane-wave PAW code.", "dft": "Plane-wave PAW DFT in VASP 6.6.1, with a cutoff of 500 eV, a 2×2 mesh of k-points shifted from Γ by 0.5 and 0.5 of a step, Gaussian smearing of 0.01 eV and a dipole correction. Each gas is one molecule in a box, at the same cutoff. The PAW datasets are VASP's Cl_h, H_GW and Si, whose projectors are applied in real space on slabs. Structures were converged on r²SCAN+rVV10's own forces, to 0.03 eV/Å unless a doubt says otherwise, by our optimiser, in which a learned potential only chooses the next point. Each energy is then a single point from a fresh start, with its total moment held at a whole number. Where a closed shell on a slab had orbitals that polarise easily, or a narrow gap, a start with opposed moments was tried too, and a triplet if that won, if the gap was narrow or, in r²SCAN+rVV10, if one atom had filled and empty levels close together. A molecule with a small gap was tried at other total moments. Other methods began from r²SCAN+rVV10's moments, and on a slab kept an open shell's total. The lowest state is given, and that search can miss a lower one. The values in HSE06-D3(BJ), rev-vdW-DF2 and RPBE are such single points on r²SCAN+rVV10's structures, and not those methods' own minima or saddles. RPBE has no dispersion term, so can put a state that dispersion binds, as it does a large adsorbed molecule, far too high. Short launches in RPBE start each run, seed its spins, and print the charges of r²SCAN+rVV10's orbitals, which they then hold still. Their energies and forces, of which VASP can warn, aren't used.", "search": "Paths were searched with the potential PET-MAD (PET-MAD-S 1.6, learned from r²SCAN without spin), with D3(BJ) added. From 2 choices of reacting atoms it relaxed 224 poses with the bonds half made, tried to climb from 33 of them to saddles, and drove the bonds from 20 other starts, and found 49 paths, repeats included. A second learned potential made 168 further searches for saddles and relaxed 200 poses of the adsorbed gas. 7 of the lowest paths were then tried in DFT. The record gives one that runs downhill from the gas if there is one, and otherwise the lowest, preferring those without side reactions. Each saddle has a negative curvature in DFT, and was followed down on both sides. A lower path, or another reaction altogether, may exist. Any barrier between the gas and the path's start wasn't searched for in DFT.", "clusters": "A value “on a cluster” is the slab's in HSE06-D3(BJ), plus the named method's less HSE06-D3(BJ)'s on H10Cl6Si6, which is cut from each structure around the reacting atoms, with H on its 8 cut bonds. A gas is its own cluster. Those runs are PySCF's, all-electron and scalar-relativistic (X2C), with density fitting and no counterpoise correction. The functionals are in x2c-TZVPPall with added diffuse functions, and the VV10 and rVV10 terms are evaluated on densities that were converged without them. Whatever the cluster leaves out, such as most of a molecule's binding by dispersion, stays the hybrid's. As a test of the cut, the change from r²SCAN+rVV10 to HSE06-D3(BJ) in the barrier differs by 0.04 eV between cluster and slab, or 2% of that value. In six other cases, ωB97M-V's values on a cluster lay a mean 0.07 eV (6%) from its values on the whole slab in our DFT code, mostly binding more, and 0.19 eV (25%) for one adsorption.", "zero_point_terms": "They are harmonic, from the vibrations of 14 atoms at and around the reacting bonds, with all the others held. Each is for r²SCAN+rVV10's own states, and needn't suit a method whose value is between others. DFT's are from central differences of 0.03 Å, which soften the turning of an X–H, so that a free H₂'s or HF's reads up to about 200i cm⁻¹. "}, "known_errors": ["This sort of step hasn't been checked against measurements. Where 17 of our saddles' energies from the gas were set against experiments, mostly for small molecules on silicon and metals, r²SCAN+rVV10 was off by 0.38 eV on average (70% of their mean size), and too low in 16. On the same structures the error was 0.30 eV (55%) in rev-vdW-DF2, 0.28 eV (51%) in RPBE. These checks, and any counts of repeated searches, are from calculations in our DFT code, another code. On our DFT code's structures for 81 cases, VASP's barriers and energies differed from that code's by a mean 0.016 eV in r²SCAN+rVV10 (1.4% of their mean size), by 0.009 eV or less in HSE06-D3(BJ) and RPBE (under 1%), and by 0.031 eV in rev-vdW-DF2 (3%). In the 38 quickest of 64 cases that were repeated whole, r²SCAN+rVV10's values differed by a median 0.013 eV (1%). But three of those searches ended with another path or site, and had values up to fourfold, or 1.5 eV, apart.", "In 97 random steps of this kind, searched with one potential, a second search with twice the tries found a path more than 0.1 eV lower, or one with no barrier, in 16, where barriers averaged 0.9 eV. Three slower ones hadn't ended, and neither search can find a mechanism that wasn't among its routes.", "In our DFT code, a finer k-mesh moved barriers and reaction energies by under 0.01 eV on average (under 1%), and by 0.17 eV at most.", "Energies are electronic ones, extrapolated to no smearing, with no zero-point, thermal or entropy terms and no spin–orbit coupling. They hold for this slab and coverage, and the slab's size wasn't varied for this case."], "reacting_bonds": {"site_and_mechanism": "at a SiH bonded to three Si", "bonds_to_form": ["Si55–Cl87", "Si81–H79"], "bonds_to_break": ["Si55–H79"], "bonds_free_to_break_or_stay": ["Si81–Cl87"]}, "outcome": "One saddle was found on the path.", "values": [{"quantity": "barrier", "definition": "The energy of the saddle less that of the adsorbed complex. The path itself starts 0.09 eV above the latter, and no barrier between those two was calculated.", "eV": {"r²SCAN+rVV10": 1.53, "HSE06-D3(BJ)": 1.52, "rev-vdW-DF2": 1.34, "RPBE": 1.51, "ωB97M-V on a cluster": 1.67}, "agreement": "The slab's 3 methods with dispersion span 0.19 eV, or 12% of r²SCAN+rVV10's value.", "zero_point_term_to_add_eV": {"r²SCAN+rVV10": -0.02}}, {"quantity": "saddle's energy from the gas", "definition": "The energy of the saddle less that of the reactants apart. It's negative where the saddle lies below the gas's level.", "eV": {"r²SCAN+rVV10": 1.03, "HSE06-D3(BJ)": 0.82, "rev-vdW-DF2": 0.82, "RPBE": 2.07, "ωB97M-V on a cluster": 1.0}, "agreement": "The slab's 3 methods with dispersion agree on the sign, and span 0.21 eV, or 20% of r²SCAN+rVV10's value. RPBE, without dispersion, has the same sign as r²SCAN+rVV10.", "zero_point_term_to_add_eV": {"r²SCAN+rVV10": -0.01}}, {"quantity": "reverse barrier", "definition": "The energy of the saddle less that of the path's end.", "eV": {"r²SCAN+rVV10": 1.4, "HSE06-D3(BJ)": 1.4, "rev-vdW-DF2": 1.26, "RPBE": 1.76, "ωB97M-V on a cluster": 1.54}, "agreement": "The slab's 3 methods with dispersion span 0.14 eV, or 10% of r²SCAN+rVV10's value.", "zero_point_term_to_add_eV": {"r²SCAN+rVV10": -0.02}}, {"quantity": "largest rise", "definition": "Each method's own largest rise from one state to a later one, between the reactants and the products, among the states that it calculated. In r²SCAN+rVV10 it's from the adsorbed complex to the saddle.", "eV": {"r²SCAN+rVV10": 1.53, "HSE06-D3(BJ)": 1.52, "rev-vdW-DF2": 1.34, "RPBE": 2.07, "ωB97M-V on a cluster": 1.67}, "agreement": "The slab's 3 methods with dispersion span 0.19 eV, or 12% of r²SCAN+rVV10's value.", "zero_point_term_to_add_eV": {"r²SCAN+rVV10": -0.02}}, {"quantity": "adsorption energy", "definition": "The energy of the adsorbed complex less that of the reactants apart. It's negative where the gas binds, before it reacts. Only places near the reacting sites were searched.", "eV": {"r²SCAN+rVV10": -0.5, "HSE06-D3(BJ)": -0.7, "rev-vdW-DF2": -0.52, "RPBE": 0.56, "ωB97M-V on a cluster": -0.68}, "agreement": "The slab's 3 methods with dispersion agree on the sign, and span 0.20 eV, or 40% of r²SCAN+rVV10's value. RPBE, without dispersion, has the opposite sign to r²SCAN+rVV10.", "zero_point_term_to_add_eV": {"r²SCAN+rVV10": 0.02}}, {"quantity": "reaction energy", "definition": "The energy of the products apart less that of the reactants apart. It's negative where the step releases energy. The surface after was relaxed from this path's end, and may not be in its lowest form.", "eV": {"r²SCAN+rVV10": 0.03, "HSE06-D3(BJ)": -0.03, "rev-vdW-DF2": -0.01, "RPBE": 0.03, "ωB97M-V on a cluster": -0.02}, "agreement": "The slab's 3 methods with dispersion lie on both sides of zero, and span 0.06 eV.", "zero_point_term_to_add_eV": {"r²SCAN+rVV10": 0.01}}, {"quantity": "reaction energy before anything leaves", "definition": "The energy of the path's end less that of the reactants apart.", "eV": {"r²SCAN+rVV10": -0.37, "HSE06-D3(BJ)": -0.58, "rev-vdW-DF2": -0.44, "RPBE": 0.31, "ωB97M-V on a cluster": -0.54}, "agreement": "The slab's 3 methods with dispersion agree on the sign, and span 0.21 eV, or 57% of r²SCAN+rVV10's value. RPBE, without dispersion, has the opposite sign to r²SCAN+rVV10.", "zero_point_term_to_add_eV": {"r²SCAN+rVV10": 0.02}}, {"quantity": "desorption energy of what leaves", "definition": "The energy of the products apart less that of the path's end. It includes the surface's relaxation afterwards, and no barrier to it was searched for.", "eV": {"r²SCAN+rVV10": 0.41, "HSE06-D3(BJ)": 0.55, "rev-vdW-DF2": 0.42, "RPBE": -0.27, "ωB97M-V on a cluster": 0.52}, "agreement": "The slab's 3 methods with dispersion agree on the sign, and span 0.14 eV, or 34% of r²SCAN+rVV10's value. RPBE, without dispersion, has the opposite sign to r²SCAN+rVV10.", "zero_point_term_to_add_eV": {"r²SCAN+rVV10": -0.01}}], "rate_constants": {"about": "log₁₀ of rates in s⁻¹ over one saddle at one site, by harmonic transition-state theory. Each takes its method's energies, and r²SCAN+rVV10's quantum vibrations of the atoms that the zero-point terms cover, with those under 50 cm⁻¹ raised to that. The spread is that of the methods with dispersion. It isn't the whole error, since tunnelling, other paths, anharmonic motion and the other atoms' entropy are left out. None is given where a barrier is too low for the theory, or from a molecule that the method binds by under 3kT. They haven't been checked against measurements, and aren't rates of growth or etching.", "tables": [{"of": "From the gas over the saddle. It's for a free site and an ideal gas at 1 Torr, and holds while adsorbed molecules mostly desorb again. None is given where they would mostly fill the site.", "rates": [{"celsius": 100, "log10_per_second": {"r²SCAN+rVV10": -14.4, "HSE06-D3(BJ)": -11.5, "rev-vdW-DF2": -11.5, "RPBE": -28.4, "ωB97M-V on a cluster": -13.9}, "spread_in_decades": 2.9}, {"celsius": 200, "log10_per_second": {"r²SCAN+rVV10": -11.3, "HSE06-D3(BJ)": -9.0, "rev-vdW-DF2": -9.0, "RPBE": -22.3, "ωB97M-V on a cluster": -10.9}, "spread_in_decades": 2.3}, {"celsius": 300, "log10_per_second": {"r²SCAN+rVV10": -9.2, "HSE06-D3(BJ)": -7.3, "rev-vdW-DF2": -7.3, "RPBE": -18.3, "ωB97M-V on a cluster": -8.9}, "spread_in_decades": 1.9}, {"celsius": 400, "log10_per_second": {"r²SCAN+rVV10": -7.7, "HSE06-D3(BJ)": -6.1, "rev-vdW-DF2": -6.1, "RPBE": -15.5, "ωB97M-V on a cluster": -7.5}, "spread_in_decades": 1.6}]}, {"of": "From the adsorbed complex over the saddle. The molecule can desorb instead, so this doesn't rank gases by how readily they react.", "rates": [{"celsius": 100, "log10_per_second": {"r²SCAN+rVV10": -7.7, "HSE06-D3(BJ)": -7.7, "rev-vdW-DF2": -5.3, "RPBE": null, "ωB97M-V on a cluster": -9.7}, "spread_in_decades": 4.4}, {"celsius": 200, "log10_per_second": {"r²SCAN+rVV10": -3.4, "HSE06-D3(BJ)": -3.3, "rev-vdW-DF2": -1.5, "RPBE": null, "ωB97M-V on a cluster": -5.0}, "spread_in_decades": 3.5}, {"celsius": 300, "log10_per_second": {"r²SCAN+rVV10": -0.6, "HSE06-D3(BJ)": -0.5, "rev-vdW-DF2": 1.0, "RPBE": null, "ωB97M-V on a cluster": -1.9}, "spread_in_decades": 2.9}, {"celsius": 400, "log10_per_second": {"r²SCAN+rVV10": 1.4, "HSE06-D3(BJ)": 1.4, "rev-vdW-DF2": 2.7, "RPBE": null, "ωB97M-V on a cluster": 0.3}, "spread_in_decades": 2.4}]}, {"of": "Backwards from the path's end over the saddle. The molecule can desorb instead, so this doesn't rank gases by how readily they react.", "rates": [{"celsius": 100, "log10_per_second": {"r²SCAN+rVV10": -6.7, "HSE06-D3(BJ)": -6.6, "rev-vdW-DF2": -4.7, "RPBE": null, "ωB97M-V on a cluster": -8.5}, "spread_in_decades": 3.8}, {"celsius": 200, "log10_per_second": {"r²SCAN+rVV10": -2.8, "HSE06-D3(BJ)": -2.7, "rev-vdW-DF2": -1.2, "RPBE": null, "ωB97M-V on a cluster": -4.2}, "spread_in_decades": 3.0}, {"celsius": 300, "log10_per_second": {"r²SCAN+rVV10": -0.2, "HSE06-D3(BJ)": -0.1, "rev-vdW-DF2": 1.1, "RPBE": null, "ωB97M-V on a cluster": -1.3}, "spread_in_decades": 2.4}, {"celsius": 400, "log10_per_second": {"r²SCAN+rVV10": 1.6, "HSE06-D3(BJ)": 1.7, "rev-vdW-DF2": 2.7, "RPBE": null, "ωB97M-V on a cluster": 0.6}, "spread_in_decades": 2.1}]}]}, "notes": ["A separate search over sites and conformers found no product of this equation alone that lies more than 0.05 eV below this path's.", "HSE06-D3(BJ)'s exact exchange is on VASP's coarser grid (PRECFOCK = Fast). "], "states": {"about": "All of these are r²SCAN+rVV10's, unless a key names another method. An atom's number is its place in the cell, and a bonded neighbour is any atom within about 1.3 times the sum of the covalent radii, which at a saddle can be a mere contact. Energies count from the surface before the step, with any arriving gas far away. An imaginary wavenumber is from DFT's curvature along a direction that the optimiser's model gave, so its size is roughly a lower limit. Stiff vibrations are the harmonic ones above 1300 cm⁻¹, of the atoms around the reacting bonds alone. A slab's gap and edges are those of the whole thin slab at its k-points, surface states and underside included, so they aren't the material's own. Those points omit Γ, so they can overstate even the slab's gap, and serve only to compare states. Where a molecule has no bound empty level, its LUMO is a state of its box. The dipole is the whole cell's, and is positive where its positive end is on top. Bader's charges are left out where their basins were doubtful, and on a slab with covalent bonds between like atoms, where their signs can mislead. Hirshfeld's are on another scale, and are usually several times smaller. ", "in_order": [{"state": "the surface before the step", "is": "a minimum", "lengths_Å": {"Si55–H79": 1.49}, "stiff_vibrations_per_cm": [2152, 2159], "bonded_neighbours_Å": {"Si55": "H79 1.49, Si47 2.35, Si42 2.36, Si54 2.41", "H79": "Si55 1.49"}, "hirshfeld_charges_e": {"Si55": 0.07, "H79": -0.07}, "gap_eV": {"r²SCAN+rVV10": 1.69, "HSE06-D3(BJ)": 2.12}, "band_edges_from_the_vacuum_eV": {"r²SCAN+rVV10": {"highest_filled": -5.26, "lowest_empty": -3.56}, "HSE06-D3(BJ)": {"highest_filled": -5.5, "lowest_empty": -3.38}}, "dipole_e_Å": 0.04}, {"state": "the arriving gas", "is": "a molecule of Si₂Cl₆", "lengths_Å": {"Si81–Cl87": 2.03}, "bonded_neighbours_Å": {"Si81": "Cl88 2.03, Cl86 2.03, Cl87 2.03, Si83 2.33", "Cl87": "Si81 2.03"}, "hirshfeld_charges_e": {"Si81": 0.26, "Cl87": -0.09}, "homo_lumo_gap_eV": {"r²SCAN+rVV10": 6.09, "HSE06-D3(BJ)": 6.83}}, {"state": "the adsorbed complex", "is": "a minimum off the path, the lowest that was found with the gas whole, which may lie at another site", "energy_eV": -0.5, "lengths_Å": {"Si81–Cl87": 2.03, "Si83–H79": 2.76, "Si81–H79": 2.84}, "stiff_vibrations_per_cm": [2172, 2179], "bonded_neighbours_Å": {"H79": "Si55 1.49", "Si81": "Cl87 2.03, Cl88 2.04, Cl86 2.04, Si83 2.36", "Si83": "Cl85 2.03, Cl84 2.04, Cl82 2.04, Si81 2.36", "Cl87": "Si81 2.03"}, "hirshfeld_charges_e": {"H79": -0.1, "Si81": 0.27, "Si83": 0.27, "Cl87": -0.09}, "gap_eV": {"r²SCAN+rVV10": 1.68, "HSE06-D3(BJ)": 2.11}, "dipole_e_Å": 0.02}, {"state": "the path's start", "is": "a minimum", "energy_eV": -0.4, "lengths_Å": {"Si55–Cl87": 4.02, "Si81–H79": 3.14, "Si55–H79": 1.49, "Si81–Cl87": 2.04}}, {"state": "the saddle", "is": "a saddle", "energy_eV": 1.03, "lengths_Å": {"Si55–Cl87": 2.63, "Si81–H79": 1.59, "Si55–H79": 1.69, "Si81–Cl87": 2.4}, "angles_deg": {"H79–Si55–Cl87": 68, "Si81–Cl87–Si55": 74, "Si55–H79–Si81": 137, "Cl87–Si81–H79": 76}, "stiff_vibrations_per_cm": [1717, 2171], "bonded_neighbours_Å": {"Si55": "H79 1.69, Si42 2.34, Si47 2.35, Si54 2.43, Cl87 2.63", "H79": "Si81 1.59, Si55 1.69", "Si81": "H79 1.59, Cl88 2.04, Cl86 2.11, Cl87 2.40, Si83 2.34", "Cl87": "Si81 2.40, Si55 2.63"}, "hirshfeld_charges_e": {"Si55": 0.11, "H79": -0.09, "Si81": 0.24, "Cl87": -0.1}, "gap_eV": {"r²SCAN+rVV10": 1.5, "HSE06-D3(BJ)": 1.94}, "dipole_e_Å": -0.34}, {"state": "the path's end", "is": "a minimum", "energy_eV": -0.37, "lengths_Å": {"Si55–Cl87": 2.09, "Si81–H79": 1.48, "Si55–H79": 3.77, "Si81–Cl87": 4.02}, "stiff_vibrations_per_cm": [2160, 2247], "bonded_neighbours_Å": {"Si55": "Cl87 2.09, Si47 2.35, Si42 2.35, Si54 2.41", "H79": "Si81 1.48", "Si81": "H79 1.48, Cl88 2.04, Cl86 2.05, Si83 2.34", "Cl87": "Si55 2.09"}, "hirshfeld_charges_e": {"Si55": 0.1, "H79": -0.07, "Si81": 0.25, "Cl87": -0.1}, "gap_eV": {"r²SCAN+rVV10": 1.67, "HSE06-D3(BJ)": 2.1}, "dipole_e_Å": -0.24}, {"state": "the surface after the step", "is": "a minimum", "lengths_Å": {"Si55–Cl87": 2.08}, "stiff_vibrations_per_cm": [2163], "bonded_neighbours_Å": {"Si55": "Cl87 2.08, Si42 2.35, Si47 2.35, Si54 2.41", "Cl87": "Si55 2.08"}, "hirshfeld_charges_e": {"Si55": 0.1, "Cl87": -0.12}, "gap_eV": {"r²SCAN+rVV10": 1.67, "HSE06-D3(BJ)": 2.1}, "band_edges_from_the_vacuum_eV": {"r²SCAN+rVV10": {"highest_filled": -5.46, "lowest_empty": -3.78}, "HSE06-D3(BJ)": {"highest_filled": -5.72, "lowest_empty": -3.62}}, "dipole_e_Å": -0.09}, {"state": "the leaving gas", "is": "a molecule of Si₂HCl₅", "lengths_Å": {"Si81–H79": 1.48}, "stiff_vibrations_per_cm": [2249], "bonded_neighbours_Å": {"H79": "Si81 1.48", "Si81": "H79 1.48, Cl88 2.04, Cl86 2.04, Si83 2.33"}, "hirshfeld_charges_e": {"H79": -0.06, "Si81": 0.26}, "homo_lumo_gap_eV": {"r²SCAN+rVV10": 5.81, "HSE06-D3(BJ)": 6.54}}]}, "structures": {"about": "Positions in Å of the reacting groups and the atoms that hold them, with the vacuum along +z. The slab is periodic in its plane, so two bonded atoms may be printed a cell apart. The minima and saddles are r²SCAN+rVV10's.", "the path's start": "Si42 6.87 9.44 13.73; Si47 9.59 12.15 13.73; Si54 10.38 8.64 14.92; Si55 8.68 10.34 14.93; H79 8.35 10.67 16.35; Si81 7.00 12.34 18.65; Cl82 4.78 12.60 21.42; Si83 5.86 13.73 20.12; Cl84 7.22 14.85 21.15; Cl85 4.62 14.96 19.09; Cl86 5.66 11.16 17.67; Cl87 8.04 13.50 17.34; Cl88 8.30 11.16 19.68", "the saddle": "Si42 6.84 9.42 13.71; Si47 9.62 12.17 13.69; Si54 10.40 8.64 14.90; Si55 8.67 10.34 14.82; H79 8.36 9.82 16.39; Si81 8.14 10.47 17.82; Cl82 6.61 10.51 21.09; Si83 6.45 11.28 19.21; Cl84 6.48 13.31 19.36; Cl85 4.67 10.69 18.39; Cl86 8.08 8.46 18.47; Cl87 7.49 12.19 16.27; Cl88 10.00 11.18 18.28", "the path's end": "Si42 6.86 9.43 13.71; Si47 9.59 12.16 13.71; Si54 10.37 8.65 14.94; Si55 8.67 10.36 14.90; H79 7.85 7.84 17.58; Si81 7.13 7.60 18.85; Cl82 4.78 8.78 21.22; Si83 5.93 9.43 19.67; Cl84 7.20 10.87 20.34; Cl85 4.70 10.24 18.25; Cl86 5.81 6.06 18.58; Cl87 8.14 10.93 16.84; Cl88 8.50 7.09 20.28"}, "run_times": ["search for the step's paths with the learned potential PET-MAD and D3(BJ) (88 atoms): 1,729 s on 16 vCPUs (AMD EPYC).", "first guesses at the step's saddles with the learned potential PET-MAD and D3(BJ) (88 atoms): 256 s on 16 vCPUs (AMD EPYC).", "searches for saddles and their ends with a learned potential, and not DFT, 3 runs (88 atoms): 31 to 102 s each on one shared H100.", "relaxations with a learned potential, and not DFT, 2 runs (80 to 88 atoms): 19 to 24 s each on one shared H100.", "checks of the proposed structures with the learned potential PET-MAD and D3(BJ), 2 runs (88 atoms): 51 to 61 s each on 8 vCPUs (AMD EPYC).", "search for the lowest product with the learned potential PET-MAD and D3(BJ) (88 atoms): 162 s on 16 vCPUs (AMD EPYC).", "single points of a molecule or a capped cluster in HSE06-D3(BJ), ωB97M-V, r²SCAN+rVV10, in a triple-zeta basis, in PySCF, 4 runs (8 to 14 atoms): 55 to 94 s each on 8 vCPUs (AMD EPYC).", "single points of a molecule or a capped cluster in HSE06-D3(BJ), ωB97M-V, r²SCAN+rVV10, in a triple-zeta basis, in PySCF, 3 runs (22 atoms): 196 to 253 s each on 16 vCPUs (AMD EPYC, Intel Xeon)."]}